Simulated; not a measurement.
{"material": "amorphous Si₅₆Al₃₀B₁₄ oxide", "family": "silicate glasses and oxynitrides", "design": {"base": "Si", "second": "B", "second_percent": 14, "third": "Al", "third_percent": 30, "fourth": null, "fourth_percent": 0, "nitrogen": 0}, "nominal_atomic_percent": {"Al": 10.79, "B": 5.04, "O": 64.03, "Si": 20.14}, "method": "One cell of this glass, which learned potentials quenched from the melt and DFT then relaxed. One cell's values scatter about the glass's. Springs kept the hot anions from pairing. So fast a quench leaves more disorder than a real glass has, and the composition may really crystallise or unmix. VASP then calculated the cells in r²SCAN+rVV10 at one k-point, without spin. A cell counts as relaxed if no force is over 0.15 eV/Å. A learned potential proposes how the ions follow a strain or a field, and directions in which it slides are pinned. That can leave one cell's modulus a fifth too high. The moduli are Voigt's averages, an upper bound. Neighbours are counted within 1.32 times the cation's usual distance to its three nearest anions, and their means are over the cations. The mean bond length averages each kind of bond's median. The formation energy is from the elements' crystals and molecules, whose runs had their own cutoff and k-meshes, with no correction. The electrons' responses are plain r²SCAN's. The spectrum is of independent electrons on a finer mesh, with the empty bands raised by HSE06's shift. Tauc's line is fitted where α is 30,000 to 200,000 per cm, and no gap is given where it ends well below the cells' lowest transitions. The index is at 633 nm, from ε∞ in a finite field, with that spectrum's dispersion.", "check_against_measurements": {"summary": "Against measurements on dense films and bulk glasses of oxides and oxynitrides, this method's mean error, and its root-mean-square error in a change, were: density 1% low and 5% (45 cases); Young's modulus 18% low and 21% (29 cases); index 1% high and 3% (34 cases); dielectric constant κ 3% low and 37% (76 cases); Tauc gap 13% low and 23% (31 cases, and 1 with no value). Over amorphous materials of all sorts, they were 1% high and 2% for 50 bond lengths, and 1% high and 13% for 53 coordination numbers. No formation energy or thermal conductivity was compared.", "properties": {"density": {"bar": "met", "least_change_taken_as_resolved": "12%"}, "Young's modulus": {"bar": "missed, with an error in a change of 21% (23% among films), against a bar of 11% and 64% for predicting no change", "least_change_taken_as_resolved": "26%"}, "refractive index": {"bar": "missed, with an error in a change of 4.1% among films, against a bar of 3.5% and 19% for predicting no change", "least_change_taken_as_resolved": "7%"}, "dielectric constant κ": {"bar": "missed, with an error in a change of 37% (45% among films), against a bar of 15% and 90% for predicting no change", "least_change_taken_as_resolved": "45%"}, "Tauc gap": {"bar": "missed, with an error in a change of 23%, against a bar of 9% and 39% for predicting no change", "least_change_taken_as_resolved": "26%"}, "mean bond length": {"bar": "missed, with an error in a change of 2.7% among films, against a bar of 2% and 22% for predicting no change", "least_change_taken_as_resolved": "4%"}, "mean coordination number": {"bar": "missed, with an error in a change of 13% (15% among films), against a bar of 10% and 69% for predicting no change", "least_change_taken_as_resolved": "17%"}}}, "atoms_in_the_cell": {"Al": 11, "B": 5, "O": 64, "Si": 20}, "density_g_per_cm3": 2.326, "youngs_modulus_gpa": 69.861, "mean_coordination": 3.889, "mean_bond_length_angstrom": 1.638, "formation_energy_ev_per_atom": -2.941, "static_dielectric_constant": 4.684, "refractive_index": 1.505, "tauc_gap_ev": 7.042, "bulk_modulus_gpa": 44.664, "shear_modulus_gpa": 28.186, "electronic_dielectric_constant": 2.24, "hse06_gap_between_levels_at_gamma_ev": 6.156, "failures": [], "structure_from_the_learned_potential": {"cubic_cell_side_angstrom": 11.174, "positions_angstrom": {"Al": [[2.91, 8.298, 0.598], [2.982, 3.438, 10.896], [9.703, 0.931, 1.267], [0.698, 10.456, 1.784], [8.366, 8.866, 6.753], [9.218, 5.3, 9.37], [2.486, 9.554, 4.541], [6.303, 6.551, 5.531], [2.25, 5.611, 1.951], [3.225, 2.59, 3.193], [10.661, 6.302, 0.334]], "B": [[11.007, 3.877, 7.663], [6.426, 5.955, 8.36], [7.901, 1.596, 6.868], [7.939, 5.02, 0.635], [2.758, 5.795, 10.663]], "O": [[8.445, 1.512, 2.215], [6.66, 2.982, 3.407], [2.568, 0.055, 5.248], [10.01, 10.323, 1.618], [9.534, 8.521, 3.437], [5.241, 5.589, 9.031], [1.097, 3.307, 7.872], [4.203, 1.934, 4.502], [1.711, 9.404, 1.012], [7.617, 5.572, 8.881], [10.531, 6.577, 9.681], [2.324, 7.019, 10.728], [1.691, 1.809, 3.426], [9.196, 5.192, 0.034], [7.578, 3.817, 1.096], [7.841, 8.681, 1.382], [3.238, 6.787, 7.549], [0.692, 0.327, 10.07], [10.175, 4.058, 8.684], [3.181, 5.009, 0.569], [4.139, 8.952, 10.744], [10.655, 4.293, 6.396], [7.77, 6.651, 3.06], [0.362, 11.094, 7.547], [3.129, 7.154, 2.227], [6.239, 6.659, 7.232], [0.396, 0.973, 1.353], [6.102, 1.646, 1.12], [5.542, 7.792, 2.057], [9.753, 6.25, 4.843], [7.338, 2.433, 5.945], [5.212, 10.672, 8.923], [10.261, 7.822, 0.984], [2.055, 3.367, 5.486], [11.092, 0.87, 5.225], [0.253, 4.537, 3.958], [3.645, 4.211, 7.327], [2.718, 4.438, 3.267], [2.651, 10.333, 8.977], [3.623, 2.435, 1.487], [7.75, 7.796, 5.358], [8.972, 3.746, 4.371], [2.789, 4.994, 9.534], [1.973, 6.013, 5.344], [3.187, 1.717, 7.065], [0.332, 9.023, 9.131], [6.783, 4.928, 5.203], [4.943, 6.95, 4.483], [9.939, 1.837, 10.965], [5.028, 0.02, 6.293], [9.48, 10.072, 6.135], [0.637, 7.011, 7.423], [2.088, 8.536, 5.833], [9.269, 1.401, 6.956], [4.444, 2.714, 10.339], [3.834, 9.188, 3.579], [1.125, 10.37, 3.546], [7.103, 6.116, 0.679], [4.053, 0.278, 11.132], [9.36, 7.937, 7.844], [1.393, 2.818, 10.801], [6.877, 9.545, 7.242], [0.679, 5.606, 1.325], [7.064, 0.941, 7.723]], "Si": [[7.392, 3.538, 4.758], [7.206, 2.491, 1.966], [1.231, 0.652, 4.37], [8.76, 7.308, 4.173], [10.137, 4.679, 4.929], [0.368, 1.624, 10.952], [4.662, 1.699, 0.401], [10.294, 0.211, 6.519], [1.036, 10.473, 8.896], [7.031, 7.315, 1.753], [9.394, 8.817, 1.831], [4.004, 10.326, 9.935], [4.398, 7.734, 3.205], [2.466, 3.153, 7.03], [1.719, 4.632, 4.586], [1.992, 7.121, 6.55], [3.819, 5.477, 8.297], [6.049, 10.855, 7.56], [3.89, 1.008, 5.775], [10.8, 7.715, 8.49]]}}, "structure_relaxed_by_dft": {"cubic_cell_side_angstrom": 11.141, "positions_angstrom": {"Al": [[2.898, 8.274, 0.604], [2.986, 3.432, 10.873], [9.672, 0.943, 1.261], [0.691, 10.441, 1.771], [8.345, 8.826, 6.725], [9.201, 5.261, 9.356], [2.461, 9.54, 4.521], [6.281, 6.544, 5.53], [2.245, 5.593, 1.962], [3.24, 2.592, 3.176], [10.637, 6.279, 0.333]], "B": [[10.98, 3.844, 7.651], [6.417, 5.941, 8.358], [7.869, 1.594, 6.851], [7.898, 5.006, 0.626], [2.731, 5.789, 10.629]], "O": [[8.426, 1.518, 2.227], [6.618, 2.984, 3.394], [2.555, 0.068, 5.229], [9.977, 10.306, 1.601], [9.514, 8.498, 3.417], [5.222, 5.579, 9.019], [1.107, 3.274, 7.858], [4.21, 1.923, 4.486], [1.716, 9.397, 1.006], [7.602, 5.543, 8.877], [10.513, 6.537, 9.654], [2.284, 7.011, 10.7], [1.702, 1.819, 3.397], [9.169, 5.182, 0.05], [7.529, 3.803, 1.077], [7.808, 8.667, 1.37], [3.231, 6.782, 7.529], [0.685, 0.332, 10.038], [10.144, 4.011, 8.673], [3.168, 5.007, 0.573], [4.141, 8.904, 10.723], [10.634, 4.277, 6.386], [7.763, 6.621, 3.027], [0.37, 11.067, 7.514], [3.106, 7.143, 2.233], [6.238, 6.653, 7.23], [0.392, 0.991, 1.348], [6.086, 1.627, 1.105], [5.517, 7.77, 2.058], [9.743, 6.228, 4.821], [7.296, 2.427, 5.93], [5.199, 10.635, 8.907], [10.231, 7.807, 0.959], [2.057, 3.332, 5.476], [11.053, 0.891, 5.204], [0.26, 4.492, 3.943], [3.645, 4.21, 7.295], [2.729, 4.421, 3.262], [2.642, 10.284, 8.948], [3.618, 2.446, 1.465], [7.729, 7.766, 5.331], [8.938, 3.731, 4.36], [2.772, 4.982, 9.502], [1.976, 5.985, 5.327], [3.213, 1.701, 7.061], [0.321, 8.992, 9.099], [6.755, 4.925, 5.193], [4.918, 6.939, 4.489], [9.894, 1.844, 10.922], [5.016, 11.123, 6.266], [9.45, 10.042, 6.113], [0.633, 6.967, 7.398], [2.065, 8.517, 5.806], [9.24, 1.407, 6.942], [4.434, 2.701, 10.284], [3.824, 9.187, 3.572], [1.109, 10.352, 3.53], [7.059, 6.101, 0.658], [4.018, 0.269, 11.102], [9.327, 7.892, 7.814], [1.392, 2.827, 10.758], [6.864, 9.501, 7.23], [0.67, 5.583, 1.343], [7.036, 0.932, 7.708]], "Si": [[7.356, 3.531, 4.745], [7.178, 2.482, 1.958], [1.225, 0.674, 4.347], [8.744, 7.278, 4.147], [10.114, 4.652, 4.917], [0.361, 1.638, 10.909], [4.65, 1.687, 0.384], [10.263, 0.219, 6.494], [1.03, 10.439, 8.867], [7.002, 7.296, 1.734], [9.363, 8.8, 1.811], [3.99, 10.278, 9.91], [4.38, 7.725, 3.209], [2.478, 3.131, 7.021], [1.723, 4.599, 4.578], [1.984, 7.1, 6.526], [3.806, 5.469, 8.276], [6.03, 10.807, 7.541], [3.892, 0.993, 5.757], [10.767, 7.676, 8.463]]}}, "run_times": ["melt and quench on the learned potential PET-MAD-S 1.6 (with VASP's single points, to correct its pressure), 6 runs (100 to 103 atoms): 4,350 to 5,046 s each on 4 vCPUs (AMD EPYC).", "r²SCAN+rVV10 relaxation in VASP, 6 runs (100 to 103 atoms): 171 to 663 s each on 16 vCPUs (AMD EPYC, Intel Xeon).", "r²SCAN response to a field in VASP, 4 runs (100 to 103 atoms): 861 to 1,732 s each on 16 vCPUs (AMD EPYC).", "r²SCAN+rVV10 force constants in VASP, 4 runs (100 to 103 atoms): 356 to 665 s each on 16 vCPUs (AMD EPYC, Intel Xeon).", "r²SCAN+rVV10 elastic constants in VASP, 5 runs (100 to 103 atoms): 601 to 1,463 s each on 16 vCPUs (AMD EPYC, Intel Xeon).", "HSE06 levels in VASP, 4 runs (100 to 103 atoms): 77 to 172 s each on 16 vCPUs (AMD EPYC).", "r²SCAN optical spectrum in VASP, 4 runs (100 to 103 atoms): 341 to 457 s each on 16 vCPUs (AMD EPYC, Intel Xeon).", "r²SCAN+rVV10 elastic constants in VASP, with no result: 625 s on 16 vCPUs (Intel Xeon)."]}